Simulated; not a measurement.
{"formula": "HfTiAl", "space_group": "P6_3/mmc", "property": "Bader charges", "method": {"name": "r²SCAN, with Bader's analysis of the density", "program": "our DFT code", "known_error": "In our tests on over 100 crystals, our DFT code's and VASP's mean charges of an element differed by 0.01 e in the median, and by about 0.3 e at most, in perchlorates, where our DFT code's match a calculation with all the electrons."}, "notes": ["A Bader charge is not an oxidation state: in a salt it's usually smaller, and in an alloy it also counts how the atoms share the space.", "Our own script averages the atoms' charges, and gives any maximum of the density on a bond between two like atoms of a non-metal or metalloid to those atoms.", "Electrons between the atoms, as in an electride, count as an atom's unless the density has a maximum there.", "The values leave out spin–orbit coupling."], "values": {"mean_charges_e": {"Hf": 0.54, "Ti": 0.7, "Al": -1.23}, "mean_basin_volumes_Å3": {"Hf": 18.5, "Ti": 13.8, "Al": 22.0}}, "structure": {"cell": {"a": 4.646, "c": 5.81}, "sites": [["Hf", "2a", 0, 0, 0], ["Ti", "2c", "1/3", "2/3", 0.25], ["Al", "2d", "1/3", "2/3", 0.75]], "relaxed_in": "r²SCAN", "starting_structure": "a calculated one from the Open Quantum Materials Database"}, "ground_state": {"method": "r²SCAN", "program": "our DFT code", "energy_above_hull_meV_per_atom": 19, "magnetic_order": "none"}, "run_times": {"this_property": ["Our DFT code, r²SCAN single point with Bader charges (6 atoms, 1,089 k-points): 15 s on 4 vCPUs (AMD EPYC)."]}}